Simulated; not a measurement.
{"formula": "RhAu6Zn12", "space_group": "R-3m", "property": "Bader charges", "method": {"name": "r²SCAN, with Bader's analysis of the density", "program": "our DFT code", "known_error": "In our tests on over 100 crystals, our DFT code's and VASP's mean charges of an element differed by 0.01 e in the median, and by about 0.3 e at most, in perchlorates, where our DFT code's match a calculation with all the electrons."}, "notes": ["Sites are numbered by element in the order of the structure's list, and are given only where an element's atoms differ by 0.05 e or more.", "A Bader charge is not an oxidation state: in a salt it's usually smaller, and in an alloy it also counts how the atoms share the space.", "Our own script averages the atoms' charges, and gives any maximum of the density on a bond between two like atoms of a non-metal or metalloid to those atoms.", "Electrons between the atoms, as in an electride, count as an atom's unless the density has a maximum there.", "The values leave out spin–orbit coupling."], "structure": {"cell": {"a": 10.051, "c": 10.509}, "sites": [["Rh", "3a", 0, 0, 0], ["Au", "18h", 0.1596, 0.8404, 0.0575], ["Zn", "18h", 0.0917, 0.9083, 0.8147], ["Zn", "18h", 0.099, 0.901, 0.392]], "relaxed_in": "r²SCAN", "starting_structure": "a calculated one from the Alexandria database"}, "values": {"mean_charges_e": {"Rh": -0.45, "Au": -0.62, "Zn": 0.35}, "charges_of_unlike_sites_e": {"Zn1": 0.38, "Zn2": 0.32}, "mean_basin_volumes_Å3": {"Rh": 15.3, "Au": 21.4, "Zn": 13.6}}, "ground_state": {"method": "r²SCAN", "program": "our DFT code", "energy_above_hull_meV_per_atom": 91, "magnetic_order": "none"}, "run_times": {"this_property": ["Our DFT code, r²SCAN single point with Bader charges (19 atoms, 275 k-points): 28 s on 16 vCPUs (Intel Xeon)."]}}